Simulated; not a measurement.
{"formula": "SrLa4Al4TiO15", "space_group": "Cmmm", "property": "Seebeck coefficient against doping and temperature", "of": {"carriers": "holes"}, "method": {"name": "Boltzmann equation at a constant relaxation time, on r²SCAN's bands with spin–orbit coupling", "program": "The DFT code and BoltzTraP2 26.3.1", "known_error": "In our only tests with gaps over 1 eV in r²SCAN, on three oxides and TiCoSb, whose gaps reach 2.2 eV, it fell short of all 14 measured coefficients, typically by a third. Our checks add no k-points between the lines that a note describes, so a value can occasionally be off by several times what they show, above all where many bands cross near an edge, as in a supercell."}, "notes": ["Each mass is that of one parabolic band with as many holes and the same conductivity or Seebeck coefficient.", "The values without an axis are for grains of all orientations side by side.", "While one sign of carrier conducts, the coefficient depends on how the relaxation time changes with energy, and not on its length. The second set of values has scattering in proportion to the density of states, which in doped crystals missed measurements by more, nearly always falling short, and sometimes had the wrong sign.", "Doping only moves the Fermi level in the static crystal's bands, which is crude at 10²¹ per cm³. Phonon drag and polarons are left out, and whether the crystal can be so doped or so heated isn't calculated.", "The remaining notes are on the crystal's structure and ground state.", "In a wide-gap oxide of Ti, V, Nb, Ta, Mo or W, the gap in r²SCAN is typically 0 to 15% below the measured edge of absorption, by our tests."], "caution": "Some of these results are doubtful; see the notes after them.", "values": {"net_doping_per_cm3": [1e+18, 1e+19, 1e+20, 1e+21], "seebeck_coefficient_microvolt_per_K": {"300 K": [715, 517, 322, 141], "600 K": [797, 598, 400, 207], "900 K": [842, 644, 446, 250]}, "seebeck_coefficient_with_scattering_by_density_of_states_microvolt_per_K": {"300 K": [621, 424, 237, 104], "600 K": [742, 544, 347, 165], "900 K": [796, 597, 399, 207]}, "seebeck_coefficient_by_axis_microvolt_per_K": {"a": {"300 K": [699, 502, 308, 132], "600 K": [791, 592, 395, 205], "900 K": [846, 648, 450, 257]}, "b": {"300 K": [690, 492, 298, 118], "600 K": [771, 572, 375, 183], "900 K": [821, 622, 424, 230]}, "c": {"300 K": [775, 576, 376, 173], "600 K": [824, 626, 427, 227], "900 K": [853, 654, 456, 257]}}, "conductivity_over_relaxation_time_1e18_per_ohm_m_s": {"300 K": [0.015, 0.15, 1.5, 14], "600 K": [0.012, 0.12, 1.2, 12], "900 K": [0.01, 0.1, 1.0, 10]}, "conductivity_over_relaxation_time_by_axis_1e18_per_ohm_m_s": {"a": {"300 K": [0.019, 0.19, 1.8, 15], "600 K": [0.014, 0.14, 1.4, 13], "900 K": [0.012, 0.12, 1.2, 11]}, "b": {"300 K": [0.016, 0.16, 1.5, 12], "600 K": [0.01, 0.1, 1.0, 9.1], "900 K": [0.0079, 0.079, 0.78, 7.2]}, "c": {"300 K": [0.011, 0.11, 1.2, 13], "600 K": [0.013, 0.13, 1.3, 13], "900 K": [0.012, 0.12, 1.2, 12]}}, "fermi_level_below_the_valence_band_top_eV": {"300 K": [-0.14, -0.08, -0.02, 0.06], "600 K": [-0.35, -0.23, -0.11, 0.02], "900 K": [-0.58, -0.4, -0.23, -0.04]}, "conductivity_mass_in_electron_masses": {"300 K": [1.8, 1.8, 1.9, 2.1], "600 K": [2.3, 2.3, 2.3, 2.4], "900 K": [2.7, 2.7, 2.7, 2.8]}, "seebeck_mass_in_electron_masses": {"300 K": [5.6, 5.6, 5.6, 5.6], "600 K": [5.2, 5.2, 5.2, 5.1], "900 K": [5.0, 5.0, 5.0, 4.9]}, "highest_power_factor_over_relaxation_time_1e10_W_per_m_K2_s": {"300 K": 28, "600 K": 50, "900 K": 63}, "doping_at_that_power_factor_per_cm3": {"300 K": 7e+20, "600 K": 1e+21, "900 K": 1e+21}, "seebeck_coefficient_at_that_power_factor_microvolt_per_K": {"300 K": 164, "600 K": 207, "900 K": 250}, "gap_of_these_bands_eV": 3.08}, "structure": {"cell": {"a": 5.378, "b": 26.954, "c": 3.822}, "sites": [["Sr", "2a", 0, 0, 0], ["La", "4i", 0, 0.2, 0], ["La", "4i", 0, 0.3973, 0], ["Al", "4j", 0, 0.1013, 0.5], ["Al", "4j", 0, 0.2992, 0.5], ["Ti", "2c", 0.5, 0, 0.5], ["O", "2b", 0.5, 0, 0], ["O", "4f", 0.25, 0.25, 0.5], ["O", "4i", 0, 0.1031, 0], ["O", "4i", 0, 0.2998, 0], ["O", "8q", 0.2485, 0.4478, 0.5], ["O", "8q", 0.2487, 0.3491, 0.5]], "relaxed_in": "r²SCAN", "starting_structure": "a calculated one from the Alexandria database"}, "ground_state": {"method": "r²SCAN", "program": "dft", "energy_above_hull_meV_per_atom": 9, "magnetic_order": "none"}, "notes_on_the_results": {"notes": ["The bands have a gap of 3.08 eV, against a gap of 3.09 eV without spin–orbit coupling. r²SCAN puts empty f bands too low and filled ones too high, so these results would be unreliable if the narrow f bands of La lay near a band edge, which this calculation doesn't tell.", "The sums count the calculated bands' states within 1.2 eV of the band edges, with BoltzTraP2's limit on the Fermi function's argument (fd._FD_XMAX) set to 60. For the second set, our script finds the mean squared velocity at each energy in bins of 0.005 meV, on up to eight randomly shifted k-meshes.", "BoltzTraP2 interpolated the bands from 602 k-points that symmetry leaves distinct, and misses further points near the edges by about 1 meV. The crystal's lattice planes lie up to 13.5 Å apart, so each k-point near a band edge was put on a line of 16 across the zone, at right angles to those planes. As a check, the sums were repeated with lines of half as many, and with a Fourier series that is smoother from one line to the next, each time with other random shifts. That changes the given tables of Seebeck coefficients and conductivities by 4% or less, with a coefficient's size taken as at least 86 μV/K and at most 500.", "The highest power factor is sought among the dopings of 10¹⁷ to 10²¹ per cm³ that give the coefficient the carriers' own sign, and leave the Fermi level within 0.5 eV of the gap. At 600 and 900 K it is still rising at one of those limits."]}, "run_times": {"this_property": ["r²SCAN+SOC single point with band energies, 3 runs (25 atoms, 30 k-points): from 7 s (bands at 4 k-points) to 2.1 min (bands at 149 k-points) on 16 vCPUs, summing to 2.6 min.", "r²SCAN+SOC single point with band energies, 2 runs (25 atoms, 30 k-points): 1.7 min (bands at 227 k-points) and 2.6 min (bands at 228 k-points) on 16 vCPUs (Intel Xeon).", "BoltzTraP2, band interpolation and Boltzmann transport, 3 runs (25 atoms, 19 bands): from 20 s (335 irreducible k-points) to 46 s (602 irreducible k-points) on 4 vCPUs (AMD EPYC), summing to 93 s.", "Together these used 1.9 vCPU-hours."]}}